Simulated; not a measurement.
{"material": "amorphous Zr₆₇Si₃₃ oxide", "nominal_atomic_percent": {"O": 66.67, "Si": 11.0, "Zr": 22.33}, "how_its_cells_were_made": "The learned potential PET-MAD-S 1.6 cooled 6 melts of about 100 atoms (starting temperature 3700 to 4200 K) at 80 to 93 K/ps, with its pressure corrected to DFT's, to 45% of their starting temperature, and then to 300 K in a few ps. VASP, in r²SCAN+rVV10 without spin, then relaxed each glass's atoms and volume at 0 K. Springs kept the hot anions from pairing. So fast a quench leaves more disorder than a real glass has, and the composition may really crystallise or unmix.", "cell": "Number 3 of 6. One cell's values scatter about the glass's.", "atoms_in_the_cell": {"O": 68, "Si": 11, "Zr": 23}, "structure": {"method": "A learned potential's quench, last relaxed in r²SCAN+rVV10 by our DFT code.", "cubic_cell_side_angstrom": 10.97, "positions_angstrom": {"O": [[8.27, 2.67, 8.92], [10.26, 5.02, 4.49], [2.26, 8.88, 1.5], [10.08, 3.56, 2.44], [5.72, 2.77, 9.44], [0.87, 10.58, 3.29], [8.56, 6.71, 5.99], [2.29, 8.6, 5.1], [9.76, 5.6, 7.97], [4.93, 1.32, 7.45], [6.26, 8.64, 10.05], [3.64, 6.11, 0.48], [10.38, 7.81, 10.88], [9.92, 8.53, 2.37], [4.7, 9.59, 0.88], [7.99, 7.75, 8.2], [0.09, 1.03, 8.64], [4.67, 7.91, 3.51], [1.56, 9.47, 7.89], [1.8, 5.07, 5.53], [7.33, 9.96, 1.21], [1.03, 10.85, 5.78], [6.85, 10.28, 6.72], [3.51, 3.79, 7.56], [6.89, 10.91, 3.98], [1.04, 3.68, 8.93], [2.4, 3.09, 0.53], [0.26, 7.19, 4.75], [5.3, 1.76, 3.37], [6.01, 5.69, 3.0], [6.47, 2.49, 5.7], [0.85, 1.67, 1.73], [3.69, 7.85, 7.46], [6.21, 7.52, 1.42], [1.59, 2.4, 6.72], [0.19, 10.62, 10.85], [9.37, 5.15, 10.43], [10.5, 8.0, 7.58], [1.38, 5.62, 2.97], [2.88, 0.37, 0.21], [4.83, 3.77, 2.01], [0.02, 1.97, 4.22], [8.91, 9.86, 9.82], [9.25, 6.07, 1.81], [2.71, 1.79, 9.12], [9.93, 3.17, 6.65], [9.74, 10.43, 7.12], [2.48, 3.15, 3.25], [9.64, 8.99, 4.89], [3.98, 10.01, 8.92], [4.47, 9.88, 5.36], [7.75, 1.92, 0.38], [0.63, 5.63, 0.55], [10.39, 2.87, 10.79], [8.97, 1.22, 5.3], [7.0, 4.55, 0.35], [9.51, 0.44, 2.29], [6.8, 4.92, 7.28], [2.37, 8.01, 9.77], [3.44, 0.05, 2.63], [4.59, 4.09, 5.27], [6.64, 0.46, 9.45], [7.61, 4.73, 4.78], [7.46, 7.89, 3.72], [5.91, 6.76, 5.63], [7.7, 2.78, 2.94], [3.46, 1.3, 5.13], [5.27, 1.26, 0.77]], "Si": [[7.16, 5.8, 5.97], [6.09, 7.33, 3.11], [3.24, 10.12, 1.27], [0.78, 5.69, 4.47], [9.22, 7.0, 7.5], [2.94, 8.82, 8.49], [7.13, 1.99, 9.82], [10.07, 6.3, 0.39], [0.01, 0.91, 2.92], [2.23, 2.98, 8.11], [6.15, 8.96, 0.63]], "Zr": [[5.97, 3.7, 3.85], [5.42, 0.71, 5.51], [6.85, 0.98, 2.16], [0.41, 8.89, 5.96], [9.96, 3.82, 8.7], [3.67, 2.04, 1.81], [1.01, 1.62, 10.55], [10.71, 1.28, 6.52], [2.76, 3.31, 5.24], [10.74, 9.97, 8.91], [4.49, 0.82, 9.54], [1.06, 3.9, 1.87], [2.56, 10.55, 4.47], [9.56, 9.75, 0.94], [9.36, 7.19, 3.66], [2.04, 7.17, 0.5], [8.28, 10.35, 5.31], [9.27, 3.25, 4.47], [4.22, 7.93, 5.53], [5.42, 5.39, 1.03], [7.3, 9.55, 8.64], [5.54, 3.34, 7.34], [8.76, 3.71, 0.91]]}}, "density": {"method": "The volume that VASP's r²SCAN+rVV10 gave after the learned potential's quench.", "known_error": "It was 4% from the measured density (root mean square) in 45 oxide glasses and dense films.", "g_per_cm3": 4.4}, "thermal_conductivity": {"method": "Calculated by the harmonic theory of Allen and Feldman, in r²SCAN+rVV10 without spin, by our plane-wave PAW DFT code. That relaxed the cell's atoms again at its volume, to 0.003 eV/Å, and found its force constants by perturbation theory, at 500 eV and Γ. They were interpolated to 4×4×4 wavevectors, with the long-ranged forces of the Born charges. A mode's diffusivity sums its couplings to the others by the heat flux, and we gave that sum's delta function a Gaussian's standard deviation of 1.2 meV, which is four spacings of the lower half of the modes. The modes have Bose–Einstein statistics, and the structure is frozen at every temperature. Anharmonicity, the long free paths of sound waves, any electrons' heat and a film's interfaces are left out.", "known_error": "It usually reads low, and it failed its check on films. For about 55 bulk oxide glasses at room temperature, it gave a median 0.8 of the measured value, and 0.65 to 1.1 for eight in ten. About a quarter of those were measured as diffusivities, which we multiplied by our own heat capacities. For 19 oxide and nitride films the median was 0.8 too, but that range was 0.5 to 1.6, and it predicted the changes between one laboratory's films no better than assuming none. In–Zn and In–Ga–Zn oxides read 0.45 to 0.75, and no oxide of Hf or Zr could be checked. Other temperatures are nearly unchecked, and the cold values can be much lower still, as Si₃N₄'s was at 100 K.", "at_300_k_w_per_m_k": 0.9, "along_x_y_and_z_at_300_k_w_per_m_k": [0.926, 0.836, 0.939], "by_temperature_w_per_m_k": {"100 K": 0.451, "150 K": 0.626, "200 K": 0.75, "250 K": 0.837, "300 K": 0.9, "400 K": 0.981, "500 K": 1.03, "600 K": 1.06}}, "dielectric_response": {"method": "Perturbation theory in r²SCAN+rVV10 by our DFT code, on a shifted 2×2×2 mesh, with the ions' part from the harmonic modes at Γ. One soft mode can dominate that part in a cell.", "known_error": "These weren't themselves checked against measurements. In 356 oxide cells both constants were a median 2% above those of a method in VASP, whose static constant erred by about 25% against measured oxides. That one was 1.6 to 1.8 times too high for five of nine films with much La or Zr, and only 0.4 to 0.6 of the four highest measured constants, those of Nb₂O₅, SrTa₂O₆, LaLuO₃ and a bismuth borate.", "electronic_dielectric_constant": 3.79, "static_dielectric_constant": 17.2, "mean_born_charges_e": {"O": -2.26, "Si": 3.61, "Zr": 4.96}}, "run_times": ["r²SCAN+rVV10 relaxation, perturbation theory with a field and Allen–Feldman sums in our DFT code (102 atoms): 565 s on 16 vCPUs (AMD EPYC)."]}